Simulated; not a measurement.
{"formula": "Co2Ir", "space_group": "Cm", "property": "Mössbauer parameters", "of": {"nucleus": "193Ir"}, "method": {"name": "r²SCAN", "program": "dft", "known_error": "These runs use the DFT code's usual PAW data, as the ground state did."}, "notes": ["The hyperfine field rests on the calculated magnetic order, leaves out its orbital and dipolar parts, which can be as large, and isn't given as a value. It has hardly been tested at this nucleus, and may be several times off.", "Spin–orbit coupling is left out, which can move the gradients at and beside Ir. In our tests it moved some heavy elements' by next to nothing, and Bi's in Bi₂Se₃ by over half.", "The gradients are those of the magnetic state, whose order, uneven filling of the orbitals or slight distortion can give a site a gradient or an asymmetry that the structure's symmetry forbids.", "Where the asymmetry is near 1, the signs and Vzz's axis say little.", "The remaining notes are on the crystal's structure and ground state.", "r²SCAN puts the magnetic metals Cr, Fe and Co too low in energy beside many of their compounds, so one that has been made can seem unstable, most of all where that element is among its competing phases.", "r²SCAN can give a metal moments that are too large, or that the real one lacks, and can choose the wrong order."], "values": {"sites": {"Ir1": {"isomer_shift_mm_per_s": 0.85, "quadrupole_splitting_mm_per_s": 0.37, "Vzz_1e21_V_per_m2": 2.17, "asymmetry": 0.88, "Vzz_axis": "at 75° to its shortest bond (to Co)", "contact_hyperfine_field_T": null}, "Ir2": {"isomer_shift_mm_per_s": 0.84, "quadrupole_splitting_mm_per_s": -0.85, "Vzz_1e21_V_per_m2": -4.89, "asymmetry": 0.91, "Vzz_axis": "along b (towards a neighbouring Ir)", "contact_hyperfine_field_T": null}}, "mean_isomer_shift_mm_per_s": 0.85}, "structure": {"cell": {"a": 9.406, "b": 2.638, "c": 6.082, "beta": 104.44}, "sites": [["Co", "2a", 0, 0, 0], ["Co", "2a", 0.055, 0, 0.611], ["Co", "2a", 0.3373, 0, 0.6694], ["Co", "2a", 0.6662, 0, 0.348], ["Ir", "2a", 0.3894, 0, 0.2829], ["Ir", "2a", 0.7178, 0, 0.9383]], "relaxed_in": "r²SCAN", "starting_structure": "a calculated one from the Alexandria database"}, "ground_state": {"method": "r²SCAN", "program": "dft", "energy_above_hull_meV_per_atom": 22, "magnetic_order": "ferromagnetic"}, "notes_on_the_results": {"notes": ["The parameters are for atoms at rest. Velocities are for the γ ray of 73 keV. The splitting has the sign of eQVzz, for the ground level's tabulated quadrupole moment Q of +751 mb (Stone, IAEA, INDC(NDS)-0833, 2021). A site's number counts its element's sites in the structure's order.", "At Ir1 the calculation gives a contact hyperfine field of −67.2 T, counted as positive along the crystal's net spin moment.", "At Ir2 the calculation gives a contact hyperfine field of −65.3 T, counted as positive along the crystal's net spin moment.", "By Löwdin's projections in the DFT code, Ir1's d orbitals hold 8.04 electrons, and dxy + dx²−y² − (dxz + dyz)/2 − dz² is +0.02, with z along the axis of Vzz; Ir2's d orbitals hold 8.04 electrons, and dxy + dx²−y² − (dxz + dyz)/2 − dz² is +0.13, with z along the axis of Vzz. These counts move charge from anions to cations, so they compare only between sites with like neighbours, and to about 0.03 electron. A positive imbalance makes Vzz more positive, but uneven p orbitals, which aren't counted, often outweigh it.", "The isomer shift is against Ir metal, from the density at the nucleus by a straight line that is fitted to the measured shifts of 7 sites. So few sites make the known error itself unsure, and five of them are complex ions, which we calculated in salts of our own choice."]}, "run_times": {"this_property": ["r²SCAN single point with electric field gradients (6 atoms, 6,144 k-points, spin-polarised): 1.7 min on 16 vCPUs (Intel Xeon).", "r²SCAN single point with electric field gradients on a coarser k-mesh as a check (6 atoms, 2,880 k-points, spin-polarised): 2.4 min on 16 vCPUs (Intel Xeon).", "r²SCAN single point (6 atoms, 1,152 k-points, spin-polarised): 56 s on 16 vCPUs (AMD EPYC).", "Together these used 80 vCPU-minutes."]}}